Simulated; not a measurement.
{"formula": "NbO2", "space_group": "I4_1/a", "property": "relaxed structure and ground state", "method": {"name": "MS2", "program": "VASP 6.6.1", "in_general": "The crystal is relaxed with density functional theory in VASP, a plane-wave PAW code, using MS2, a meta-GGA functional, with spin. DFT starts from a learned potential's guess (PET-MAD or PET-OMat) where that lies near the starting structure, and from the starting structure too where the guess goes far. A few collinear magnetic orders are tried wherever a moment survives, and the relaxation keeps the starting symmetry unless such an order lowers it. All this is at 0 K, for perfectly ordered crystals, without zero-point energy, spin–orbit coupling, a Hubbard U or long-range dispersion forces. VASP gives the energies, forces and stresses, and our own optimiser moves the atoms and the cell, with the stress corrected for the finite cutoff. In our tests, runs on one structure settled in states up to 0.17 eV per atom apart, and volumes were up to 8% too small."}, "structure": {"origin_choice": 2, "cell": {"a": 13.707, "c": 5.993}, "sites": [["Nb", "16f", 0.1134, 0.1242, 0.4737], ["Nb", "16f", 0.1253, 0.3845, 0.2203], ["O", "16f", 0.0129, 0.374, -0.0112], ["O", "16f", 0.0263, 0.3757, 0.5038], ["O", "16f", 0.1248, 0.0238, 0.7483], ["O", "16f", 0.1251, 0.0128, 0.2577]], "relaxed_in": "MS2", "starting_structure": "a measured one from the Crystallography Open Database", "before_relaxation": {"space_group": "I4_1/a", "origin_choice": 2, "cell": {"a": 13.7, "c": 5.987}, "sites": [["Nb", "16f", 0.118, 0.125, 0.483], ["Nb", "16f", 0.125, 0.383, 0.234], ["O", "16f", 0.014, 0.37, 0.001], ["O", "16f", 0.029, 0.375, 0.501], ["O", "16f", 0.124, 0.03, 0.743], ["O", "16f", 0.132, 0.016, 0.253]]}}, "values": {"volume_Å3_per_atom": 11.73, "density_g_per_cm3": 5.89, "formation_energy_eV_per_atom": -2.618, "band_gap_eV": 0.71, "least_direct_gap_eV": 0.8, "magnetic_order": "none"}, "measured": ["Measured at an unlisted temperature: a = 13.700 Å and c = 5.987 Å (Arkiv foer Kemi 19, 435, 1962; COD 1538349). The relaxed volume is 0.2% larger. In the measured cell, the relaxed fractional coordinates put every atom within 0.11 Å of its measured place."], "notes_on_the_results": {"notes": ["Relaxed NbO₂: space group I4_1/a, 48 atoms in the primitive cell, 11.73 Å³ per atom, 5.89 g/cm³", "Neighbours: Nb1 has 6 O at 1.92 to 2.15 Å and 1 Nb at 2.68 Å [NbO₆ octahedron, uneven bonds, angles 80 to 100°]. Nb2 has 6 O at 1.92 to 2.19 Å and 1 Nb at 2.68 Å [NbO₆ octahedron, uneven bonds, angles 78 to 98°]. O1 has 3 Nb (1 at 2.01, 1 at 2.03 and 1 at 2.08 Å). O2 has 3 Nb (1 at 1.92, 1 at 2.13 and 1 at 2.18 Å). O3 has 3 Nb (1 at 1.92, 1 at 2.15 and 1 at 2.19 Å). O4 has 3 Nb (1 at 2.01 and 2 at 2.06 Å).", "Formation energy: −2.618 eV per atom, from bcc Nb (space group Im-3m) and O₂ molecules.", "Magnetism: no moments. No lower state came from starting with parallel or opposed spins.", "Band gap (MS2): 0.71 eV, indirect, from a point near k = (0, 0, 0.52) to Γ. The least direct gap is 0.80 eV, at Γ. Here k is in the reciprocal axes of the conventional cell."]}, "run_times": {"this_calculation": ["The learned potential PET-MAD, first guess at the structure, which DFT may not use (48 atoms): 16 s on 4 vCPUs (Intel Xeon).", "VASP, MS2 single point, 4 runs (48 atoms): from 6.8 min (45 k-points) to 27 min (96 k-points) on 16 vCPUs, summing to 65 min.", "VASP, MS2 single point (48 atoms, 24 k-points, light settings): 19 min on 4 vCPUs (AMD EPYC).", "The learned potential PET-OMat, finite-difference Hessian to precondition DFT's relaxation (48 atoms): 13 s on 4 vCPUs (Intel Xeon).", "VASP, MS2 relaxation (48 atoms, 24 k-points, 5 steps): 36 min on 16 vCPUs (AMD EPYC).", "VASP, MS2 single point with band energies (48 atoms, 45 k-points, bands at 44 k-points): 53 min on 16 vCPUs (AMD EPYC).", "Together these used 42 vCPU-hours."]}}